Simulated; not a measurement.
{"formula": "InGa2F9", "space_group": "P321", "property": "Seebeck coefficient against doping and temperature", "of": {"carriers": "holes"}, "method": {"name": "Boltzmann equation at a constant relaxation time, on r²SCAN's bands with spin–orbit coupling", "program": "The DFT code and BoltzTraP2 26.3.1", "known_error": "In our only tests with gaps over 1 eV in r²SCAN, on three oxides and TiCoSb, whose gaps reach 2.2 eV, it fell short of all 14 measured coefficients, typically by a third."}, "notes": ["BoltzTraP2 interpolated the bands from 89 k-points that symmetry leaves distinct, and misses further points near the edges by about 1 meV.", "Each mass is that of one parabolic band with as many holes and the same conductivity or Seebeck coefficient.", "The values without an axis are for grains of all orientations side by side.", "While one sign of carrier conducts, the coefficient depends on how the relaxation time changes with energy, and not on its length. The second set of values has scattering in proportion to the density of states, which in doped crystals missed measurements by more, nearly always falling short, and sometimes had the wrong sign.", "Doping only moves the Fermi level in the static crystal's bands, which is crude at 10²¹ per cm³. Phonon drag and polarons are left out, and whether the crystal can be so doped or so heated isn't calculated.", "The remaining notes are on the crystal's structure and ground state.", "The gap of a halide in r²SCAN is typically 25 to 35% too narrow, by our tests."], "caution": "Some of these results are doubtful; see the notes after them.", "structure": {"cell": {"a": 5.001, "c": 7.007}, "sites": [["In", "1a", 0, 0, 0], ["Ga", "2d", "1/3", "2/3", 0.3469], ["F", "3f", 0.6174, 0, 0.5], ["F", "6g", 0.0504, 0.3457, 0.1871]], "relaxed_in": "r²SCAN", "starting_structure": "a calculated one, made by putting other elements into a structure from the Materials Project or the Crystallography Open Database and relaxing it with the learned potential PET-OMat"}, "values": {"net_doping_per_cm3": [1e+18, 1e+19, 1e+20, 1e+21], "seebeck_coefficient_microvolt_per_K": {"300 K": [768, 569, 372, 183], "600 K": [846, 647, 449, 253], "900 K": [892, 694, 496, 299]}, "seebeck_coefficient_with_scattering_by_density_of_states_microvolt_per_K": {"300 K": [689, 491, 296, 117], "600 K": [788, 589, 391, 196], "900 K": [843, 644, 446, 249]}, "seebeck_coefficient_by_axis_microvolt_per_K": {"a": {"300 K": [781, 582, 385, 196], "600 K": [853, 655, 457, 260], "900 K": [894, 696, 498, 300]}, "c": {"300 K": [749, 551, 353, 162], "600 K": [832, 633, 435, 239], "900 K": [889, 691, 492, 296]}}, "conductivity_over_relaxation_time_1e18_per_ohm_m_s": {"300 K": [0.0038, 0.038, 0.38, 3.5], "600 K": [0.0021, 0.021, 0.21, 2.0], "900 K": [0.0013, 0.013, 0.13, 1.3]}, "conductivity_over_relaxation_time_by_axis_1e18_per_ohm_m_s": {"a": {"300 K": [0.0034, 0.034, 0.33, 3.2], "600 K": [0.002, 0.02, 0.2, 1.9], "900 K": [0.0013, 0.013, 0.13, 1.3]}, "c": {"300 K": [0.0047, 0.047, 0.47, 4.0], "600 K": [0.0022, 0.022, 0.22, 2.0], "900 K": [0.0014, 0.014, 0.14, 1.3]}}, "fermi_level_below_the_valence_band_top_eV": {"300 K": [-0.17, -0.11, -0.05, 0.02], "600 K": [-0.41, -0.29, -0.17, -0.04], "900 K": [-0.67, -0.49, -0.31, -0.13]}, "conductivity_mass_in_electron_masses": {"300 K": [7.4, 7.4, 7.4, 8.2], "600 K": [13, 13, 14, 14], "900 K": [21, 21, 21, 22]}, "seebeck_mass_in_electron_masses": {"300 K": [8.4, 8.4, 8.4, 8.3], "600 K": [7.6, 7.6, 7.6, 7.5], "900 K": [7.3, 7.3, 7.3, 7.2]}, "highest_power_factor_over_relaxation_time_1e10_W_per_m_K2_s": {"300 K": 12, "600 K": 12, "900 K": 11}, "doping_at_that_power_factor_per_cm3": {"300 K": 1e+21, "600 K": 1e+21, "900 K": 1e+21}, "seebeck_coefficient_at_that_power_factor_microvolt_per_K": {"300 K": 183, "600 K": 253, "900 K": 299}, "gap_of_these_bands_eV": 5.4}, "ground_state": {"method": "r²SCAN", "program": "dft", "energy_above_hull_meV_per_atom": 25, "magnetic_order": "none"}, "notes_on_the_results": {"notes": ["The holes are so heavy that they may hop rather than move in bands, which the calculation assumes.", "The bands have a gap of 5.40 eV, against a gap of 5.40 eV without spin–orbit coupling.", "Within 0.3 eV of their top, the valence bands have maxima at A (one valley), at A (one valley, 0.02 eV lower), at K (2 valleys, in one spin–orbit branch, 0.17 eV lower), at L (one valley, in one spin–orbit branch, 0.17 eV lower) and further off at other points. Valleys with a barrier of under 15 meV between them count as one. Where the coupling parts the spins, a valley that is named for a point may lie beside it.", "The highest power factor is sought among the dopings of 10¹⁷ to 10²¹ per cm³ that give the coefficient the carriers' own sign, and leave the Fermi level within 0.5 eV of the gap. At 300, 600 and 900 K it is still rising at one of those limits."]}, "run_times": {"this_property": ["r²SCAN+SOC single point with band energies, 3 runs (12 atoms, 72 k-points): from 9 s (bands at 38 k-points) to 12 s (bands at 69 k-points) on 16 vCPUs, summing to 32 s.", "BoltzTraP2, band interpolation and Boltzmann transport (12 atoms, 34 bands, 89 irreducible k-points): 26 s on 4 vCPUs (AMD EPYC).", "BoltzTraP2, band interpolation and search for valleys (12 atoms, 34 bands, 89 irreducible k-points): 6 s on 4 vCPUs (AMD EPYC).", "Together these used 11 vCPU-minutes."]}}